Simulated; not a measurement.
{"formula": "Sr5Sn2As6", "space_group": "Pbam", "property": "barrier to an ion's migration", "of": {"ion": "Sr", "charge": 2, "mechanism": "interstitial", "path": "the easiest"}, "method": {"name": "r²SCAN+rVV10 in a supercell, on paths from nudged elastic bands in the learned potential PET-MAD", "program": "The DFT code, with UPET 0.3.1 and ASE 3.30 for the paths", "known_error": "For insulators' own interstitials we have compared only four barriers with measurements, and plain r²SCAN was 0.2 to 0.4 eV too low for F in three fluorites, and 0.06 for Ag in AgBr."}, "notes": ["The barrier is the least energy, above the lowest form of one isolated interstitial, at which the hops that were found join into an endless path. The energy to make the interstitial, its binding to other defects, and zero-point motion are left out.", "The supercell has 78 atoms and repeats every 12.5 Å, with the crystal's lattice held. The interstitial is made by adding Sr²⁺, against a uniform background charge, so no polaron goes with it.", "The potential's own figures and the hops' lengths come from structures that the learned potential PET-MAD relaxed and DFT didn't. The potential was trained on r²SCAN, and has no notion of charge.", "Within one search, any second potential only recalculates the energies, with no atom moved, and its figures aren't given here.", "The search follows a limited number of forms and hops, and can miss a lower path.", "Fixed settings of the search for hops, unless a run says otherwise: BFGS relaxes the defect's forms to 0.015 eV/Å or for 150 steps, whichever comes first. Each hop is first relaxed halfway along, in up to 5 of the roomiest ways past the atoms in between. Only hops that may bear on a barrier, and a few more, get a band, by one of those ways. Another way gets one only if its middle lies below that band's top, so a lower way can be missed. A band starts with 5 to 9 images between its ends, and has springs of 1 eV/Å² and the improved tangent. FIRE moves it to 0.3 eV/Å or for 25 steps, and then, with its top image climbing and looser limits for the others, to 0.04 eV/Å or for 80 steps. A band that passes a resting place is split there. A top image that hasn't settled is then moved on its own, by BFGS. A hop is given up if its ends relax to other places, if over 0.12 eV/Å is left on its top image, or if an atom jumps over 2.2 Å between images. In a larger cell BFGS relaxes each form and saddle to 0.01 eV/Å or for 110 steps, with a saddle kept from moving along its unstable mode, or along its band if none is found. It counts as lost there if its fastest atom's distance to one of its 4 nearest neighbours changes by over 0.3 Å. Any band still running 120 minutes into the search is stopped, and so is any relaxation at 180 minutes.", "Fixed settings of the denser bands in PET-MAD: up to 12 hops that still have no saddle, and may decide the easiest path or the barrier that was asked for, get such bands from two starts, and keep the lower. Those have 7 to 35 images between their ends, whatever number the run has set, and springs of 5 eV/Å². FIRE moves them whole for up to 250 steps, and only then do their top images climb, by BFGS. They are given up 220 minutes into the search, and in this potential the search's other two limits on time are 180 minutes longer than usual.", "Fixed settings of DFT's correction of a hop: it takes up to 10 quasi-Newton steps, which start from the potential's force constants and move no atom over 0.2 Å. They end once the next is predicted to change the energy by under 0.02 eV, or 0.06 after the last that is allowed, and that change is added. A saddle whose first forces reach 0.15 eV/Å (rms) is also tested by a step off it, if any step is left.", "The values leave out spin–orbit coupling."], "caution": "Some of these results are doubtful; see the notes after them.", "values": {"barrier_eV": 0.83, "path_crosses_the_crystal": "along c", "hops_calculated_in_DFT": [{"between": "form A and form B", "atoms_move_by_Å": [3.81, 2.72], "saddle_above_the_lowest_form_eV": 0.83}, {"between": "form A and form A", "atoms_move_by_Å": [2.72, 2.72], "saddle_above_the_lowest_form_eV": 0.83}], "neighbours_of_the_ion_that_moves_farthest": {"at_the_limiting_saddle": "4 As at 2.84 to 3.28 Å and 2 Sr at 3.16 to 3.44 Å", "nearest_other_atom_there": "As at 3.35 Å", "nearest_As_there_had_they_not_moved": "2.61 to 3.49 Å", "nearest_As_when_it_is_on_its_lattice_site": "7 at 3.28 to 3.37 Å"}, "by_the_learned_potential_alone": {"barrier_without_size_correction_eV": null, "energies_along_the_limiting_hop_without_size_correction_eV": [0.0, 0.11, 0.41, 0.67, 0.75, 0.69, 0.45, 0.12, 0.0], "limiting_hop_bows_by_Å": 0.2}}, "structure": {"cell": {"a": 12.466, "b": 14.123, "c": 4.248}, "sites": [["Sr", "2a", 0, 0, 0], ["Sr", "4g", 0.1213, 0.2417, 0], ["Sr", "4g", 0.1293, 0.5681, 0], ["Sn", "4h", 0.2143, 0.8955, 0.5], ["As", "4g", 0.1315, 0.8039, 0], ["As", "4h", 0.0768, 0.397, 0.5], ["As", "4h", 0.1702, 0.0774, 0.5]], "relaxed_in": "r²SCAN+rVV10", "starting_structure": "a measured one from the Crystallography Open Database"}, "ground_state": {"method": "r²SCAN+rVV10", "program": "dft", "energy_above_hull_meV_per_atom": 0, "magnetic_order": "none"}, "notes_on_the_results": {"notes": ["As the potential relaxes it in this supercell, without DFT, the interstitial can rest in several forms. Form A is at (0.38, 0.19, 0.50), with 4 As at 2.85 to 3.05 Å, 2 Sr at 3.20 Å and 1 Sn at 3.29 Å. Form B, which is 0.36 eV higher, is at (0.47, 0.28, 0.50), with 4 As at 2.78 to 3.11 Å, 1 Sn at 3.08 Å and 2 Sr at 3.24 Å.", "The barrier isn't corrected for the strain between the defect and its periodic copies, which is often worth 0.1 eV. The potential's correction, from a cell of 312 atoms (22.7 Å), wasn't applied, since its energies shift there against each other by up to 0.29 eV, which is more than strain would explain, so the cell's size may matter more than usual. With the larger cell's energies, the potential's own barrier would go from 0.75 to 0.50 eV. No elastic band was run there, and its forms and saddles were only relaxed again, so one of them may have turned into another.", "On the potential's interstitial and saddle, r²SCAN+rVV10 found forces of 0.06 eV/Å (rms). Relaxing them in r²SCAN+rVV10 moved atoms by up to 0.08 Å. That took 1 step for the interstitial and 1 step for the saddle.", "Of 24 candidate hops, the potential has a finished band for 22. With no correction for the cell's size, it has the limiting hop's top at 0.75 eV. The lowest hops that this calculation left to the potential are one from form A to form B, of 1.63 Å along ⟨110⟩, with its top at 0.36 eV; one from form B to form B, of 4.25 Å along c, at 1.66 eV by a path that bows 2.2 Å; one from form A to form B, of 4.55 Å, at 1.67 eV. Those with no finished band include one from form A to form B, in which 2 atoms move, by 5.86 and 3.84 Å, whose roughly relaxed middle lies at 2.53 eV (though its saddle is probably over 2.95).", "Joining hops into one network in all three directions takes 2.35 eV with a size correction, by a calculation that rests partly on structures which only the potential PET-OMat relaxed. The search tries no hop longer than 6.3 Å, and the 2.35 eV hop is nearly that long, so it may have missed a lower path. As the potential PET-OMat relaxes it, the path of the 2.35 eV hop bows 2.3 Å, so there may be other ways between its ends, which weren't followed.", "The potential's own barrier has no value, since the top of a hop that may decide the barrier changes from 0.75 to 0.50 eV between supercells of 78 and 312 atoms. Taken as they stand, its energies give 0.75 eV in this supercell.", "The remaining notes are on the crystal's structure and ground state.", "In r²SCAN+rVV10, a gap as narrow as this crystal's is often half the real one, or less."]}, "run_times": {"this_property": ["The learned potential PET-MAD, relaxations and nudged elastic bands for an interstitial's hops, then single points of the smaller cell in PET-OMat (79 atoms, at least 22 paths, minima and saddles relaxed again with 313 atoms): 59 min on 16 vCPUs (AMD EPYC).", "The learned potential PET-MAD, finite-difference Hessian to precondition DFT's steps, 3 runs (79 atoms): 65 to 77 s each on 4 vCPUs, summing to 3.6 min.", "r²SCAN+rVV10 single point, 6 runs (79 atoms, 2 k-points, charged cell): 14 to 21 s each on 16 vCPUs (AMD EPYC), summing to 1.8 min.", "Together these used 16 vCPU-hours."]}}